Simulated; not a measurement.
{"defect": "interstitial H", "place": "2.6 Å inside the electrode from interface 1", "stack": "orthorhombic Hf₀.₅Zr₀.₅O₂ between TiN(111) electrodes", "series": ["Interstitial H, in a stack of orthorhombic Hf₀.₅Zr₀.₅O₂ between TiN(111) electrodes, by its depth", "Interstitial H inside the electrode, for orthorhombic Hf₀.₅Zr₀.₅O₂ between electrodes, by the electrode"], "model": "The clean cell has 356 atoms and an area of 160 Å², with sides of 15.2 and 10.5 Å. It repeats the electrode and the oxide with no vacuum, so it's a shorted capacitor with two interfaces, whose outer planes of metal are 17.9 Å apart. The electrode is 7 atomic planes of rock-salt TiN(111), ending in Ti. It's strained by +1.6% and +1.3% in the plane, to fit the oxide, which has r²SCAN's lattice. The oxide has its exact formula, with no further oxygen for the electrode. Its interior is polarised across the layers, from interface 2 towards interface 1, and its planes of Hf and Zr alternate. From interface 1 to 2, its planes of 12 cations have 12, 24, 24, 24, 24, 24 and 12 O atoms before, between and after them. The learned potential PET-MAD annealed its faces from 2200 K, with springs that kept the electrode whole and the layers from mixing. r²SCAN took the lowest of 3 such stacks, tried 28 local disturbances on it (none of the last round lowered it by over 0.06 eV), and relaxed its atoms and period. It is one model, and a real interface has many structures.", "method": "Plane-wave PAW DFT, with waves that fade out about a cutoff of 510 eV and end at 561, a shifted 2×2×1 k-mesh and 0.2 eV of Gaussian smearing, extrapolated to none. The meta-GGA r²SCAN relaxed all the atoms. The screened hybrid HSE06, the meta-GGA LAK and the GGA PBEsol are single points on its structures. Each functional's last run had a search for lower electronic states, and a free spin unless a note says otherwise. A hybrid gives the oxide the widest gap of these, and is the least suited to the metal. The learned potential PET-MAD tried it in 14 voids of this region, and relaxed 26 more starts around the best. r²SCAN relaxed 5 of the resulting forms. Before r²SCAN's lowest form was chosen, another learned potential relaxed 64 distortions of the best so far, which gave no new form to try. The lattice is the clean stack's. Every formation energy includes r²SCAN's step to a 4×4×1 mesh, which is +0.03 eV. The oxide's band edges are its bulk's in the same functional, lined up by the potential at its inner atoms. The cell is neutral, so any charge on the defect comes from the electrodes, whose Fermi level sets it. Every value is for this cell's 6.3 × 10¹³ defects per cm², with no correction to a lone defect. Inside the oxide that density favours smaller charges, lowers a positive defect's levels and raises a negative one's. No value has vibrations or temperature.", "known_errors": "Against 10 measured barriers for electrons, in stacks with stoichiometric interfaces, HSE06 was 1.34 eV off on average (42% of their size), mostly too low. That failed our check, as it did no better between like cases than predicting no change. Against 8 measured barriers for electrons, in stacks with oxidised interfaces, HSE06 was 0.80 eV off on average (25% of their size), mostly too low. That failed our check, as it did no better between like cases than predicting no change. A defect's shift of the barrier had the measured sign in 9 of 9 cases in HSE06, as a median over sites, though 7 of those medians were under 0.1 eV. No formation energy or size of a shift was checked. Where this model's barriers differ from a real gate's, a defect inside the oxide can take another charge there, and its energy differs by about its charge times that. In r²SCAN, doubling the cell's area (at one k-point) lowered the formation energies of charged defects inside the oxide by 0.07 to 0.21 eV in HfO₂ (four cases, averaging 3.5% of their mean size) and by 0.4 to 0.5 eV in SiO₂ (three, 23%). It moved two in amorphous Al₂O₃ by −0.1 and +0.7 eV, the second of which had rebuilt the small cell's glass, and two at an interface by up to 0.06 eV. A harder search, from other random starts, agreed within 0.02 eV in 22 of 23 sampled cases, and lowered one O vacancy in a glass by 1.4 eV (23%). Both used only PET-MAD. Further starts from another learned potential lowered 5 of 50 cases by over 0.1 eV, by a median of 0.4 eV (19%) and up to 4.8, and the method says whether this case had those. No search annealed, so a lower form can still be missed, above all in a glass.", "notes": ["In HSE06, LAK, r²SCAN and PBEsol the oxide's inner atoms hold a little charge at the Fermi level, in the tails of the electrode's states or in states of their own.", "With a free spin HSE06 makes a false magnet of this electrode (0.10 μB on its average atom), so its values here have no spin.", "In LAK and r²SCAN the spins of far atoms differ from the clean stack's, which adds noise to that energy."], "conventions": "A formation energy exchanges atoms with H₂ molecules. Edges and peaks count from the Fermi level, and the near atoms' places from the defect, with z rising through the oxide from interface 1 to 2. The barrier runs from the Fermi level to the oxide's conduction edge. The bands' shift fades towards a far electrode because the two are shorted. The barrier's shift follows that of the bands back to the nearer interface, and a positive one raises the electrode's effective work function.", "formation_energy_eV": {"HSE06": 2.08, "LAK": 2.15, "r²SCAN": 2.09, "PBEsol": 1.93}, "electron_barrier_of_the_clean_interface_eV": {"HSE06": 0.73, "LAK": 0.5, "r²SCAN": 0.49, "PBEsol": 0.39}, "shift_of_that_barrier_eV": {"HSE06": 0.0, "LAK": 0.0, "r²SCAN": -0.01, "PBEsol": -0.01}, "agreement_of_the_functionals": {"formation_energy": "the same sign in all, with a spread of 0.22 eV, or 11% of its mean size", "shift_of_the_barrier": "within 0.02 eV of zero in all, with a spread of 0.01 eV"}, "relaxed_structure": {"r²SCAN": {"bonds_angstrom": {"H357": {"Ti96": 1.74, "Ti100": 1.74, "Ti81": 1.75, "Ti58": 2.21}}, "broken_bonds_angstrom": {"Ti123–O149": 3.08}, "largest_move_of_a_host_atom_angstrom": {"within 5 Å": 0.64, "beyond": 0.21}, "near_atoms_angstrom": {"H357": [0.0, 0.0, 0.0], "Ti96": [-1.49, -0.84, 0.32], "Ti100": [-0.03, 1.71, 0.31], "Ti81": [1.49, -0.84, 0.33], "N118": [-0.02, 0.06, 1.9], "N79": [-1.56, 0.92, -0.98], "N63": [1.57, 0.93, -0.96], "N78": [0.0, -1.82, -0.98], "Ti58": [0.02, -0.02, -2.21], "Ti138": [0.02, -1.75, 2.65], "Ti123": [1.55, 0.99, 2.6], "Ti139": [-1.58, 0.97, 2.69], "N117": [-1.5, -2.59, 1.51], "N114": [-3.02, 0.01, 1.49], "N101": [1.49, -2.62, 1.52], "N102": [3.04, 0.02, 1.49], "N119": [-1.52, 2.66, 1.5]}}}, "other_minima_without_the_electronic_search": {"r²SCAN": [{"eV_higher": 0.22, "bonded_to": "four Ti"}, {"eV_higher": 0.26, "bonded_to": "four Ti"}]}, "electrons": {"HSE06": {"oxide_edges_nearest_the_defect_in_the_clean_stack_eV": {"valence": -4.83, "conduction": 0.73}, "bader_charges": {"H357": -0.42, "Ti96": 1.81, "Ti100": 1.82, "Ti81": 1.8, "Ti58": 1.82}, "their_changes_from_the_clean_stack": {"Ti96": -0.06, "Ti100": -0.07, "Ti81": -0.05, "Ti58": -0.02}, "shift_of_the_oxide's_bands_eV_by_distance_from_that_interface": {"4 Å": 0.0, "7 Å": 0.0, "9 Å": 0.01, "12 Å": 0.02, "14 Å": 0.02}}, "LAK": {"oxide_edges_nearest_the_defect_in_the_clean_stack_eV": {"valence": -4.08, "conduction": 0.5}, "bader_charges": {"H357": -0.45, "Ti96": 1.84, "Ti100": 1.85, "Ti81": 1.82, "Ti58": 1.85}, "their_changes_from_the_clean_stack": {"Ti96": -0.05, "Ti100": -0.06, "Ti81": -0.05, "Ti58": -0.01}, "spin_on_the_near_atoms_muB": 0.32, "shift_of_the_oxide's_bands_eV_by_distance_from_that_interface": {"4 Å": -0.01, "7 Å": 0.0, "9 Å": 0.01, "12 Å": 0.01, "14 Å": 0.01}}, "r²SCAN": {"oxide_edges_nearest_the_defect_in_the_clean_stack_eV": {"valence": -3.97, "conduction": 0.49}, "bader_charges": {"H357": -0.41, "Ti96": 1.77, "Ti100": 1.78, "Ti81": 1.76, "Ti58": 1.78}, "their_changes_from_the_clean_stack": {"Ti96": -0.06, "Ti100": -0.06, "Ti81": -0.05, "Ti58": -0.02}, "spin_on_the_near_atoms_muB": 0.29, "shift_of_the_oxide's_bands_eV_by_distance_from_that_interface": {"4 Å": -0.01, "7 Å": 0.0, "9 Å": 0.01, "12 Å": 0.01, "14 Å": 0.01}}, "PBEsol": {"oxide_edges_nearest_the_defect_in_the_clean_stack_eV": {"valence": -3.49, "conduction": 0.39}, "bader_charges": {"H357": -0.36, "Ti96": 1.67, "Ti100": 1.68, "Ti81": 1.66, "Ti58": 1.69}, "their_changes_from_the_clean_stack": {"Ti96": -0.06, "Ti100": -0.06, "Ti81": -0.05, "Ti58": -0.01}, "spin_on_the_near_atoms_muB": 0.0, "shift_of_the_oxide's_bands_eV_by_distance_from_that_interface": {"4 Å": 0.0, "7 Å": 0.0, "9 Å": 0.01, "12 Å": 0.01, "14 Å": 0.01}}}, "run_times": ["survey of an interstitial's places with the learned potential PET-MAD (357 atoms): 83 s on 16 vCPUs (AMD EPYC).", "search of the defect's forms with the learned potential PET-MAD (357 atoms): 283 s on 16 vCPUs (AMD EPYC).", "relaxation with r²SCAN (356 atoms): 15 s on one H200.", "single point with r²SCAN (356 atoms): 3,447 s on 32 vCPUs (AMD EPYC).", "relaxation with r²SCAN, 5 runs (357 atoms): 3,504 to 6,373 s each on 32 vCPUs (AMD EPYC, AMD EPYC 9755, Intel Xeon).", "relaxation with r²SCAN, 2 runs (357 atoms): 72 to 84 s each on one H100.", "relaxations with a learned potential, and not DFT (357 atoms): 12 s on one shared H100.", "single point with r²SCAN, 2 runs (357 atoms): 122 to 125 s each on one H100.", "single point with r²SCAN (356 atoms): 243 s on one H200.", "single point with HSE06, 2 runs (356 atoms): 126 to 2,699 s each on one H200.", "single point with HSE06 (357 atoms): 143 s on one H100.", "single point with LAK (356 atoms): 6,548 s on 32 vCPUs (AMD EPYC).", "single point with LAK (357 atoms): 206 s on one H100.", "single point with PBEsol (356 atoms): 561 s on 32 vCPUs (AMD EPYC).", "single point with PBEsol (357 atoms): 46 s on one H100."]}